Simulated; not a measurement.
{"stack_from_the_bottom_up": "W(001) | about 3 O atoms per nm² | W(001)", "subject": "The electrical resistance and the adhesion of a join that holds foreign atoms, such as an etch, a precursor or the air leaves, as at the floor of a via in a chip's wiring.", "series": ["Conductors on both sides of about 3 O atoms per nm² (what changes is the conductor)", "O between two crystals of W(001) (what changes is its amount)"], "method": {"structure": "Plane-wave PAW r²SCAN in our DFT code, at 0 K, with a smooth cutoff centred on 540 eV and no spin–orbit coupling. The slab has 85 atoms and 60 Å², with vacuum beyond it and a dipole correction. Its crystals share one plane lattice, at which each bulk was relaxed along the normal. Each lead's outer planes keep that bulk's spacing, and the upper ones move as one block. The rest was relaxed with 12 k-points in the plane and 0.2 eV of Gaussian smearing, without spin.", "search": "The learned potentials PET-MAD-XS and PET-MAD proposed forms, in 945 relaxations and short anneals. Those varied each crystal's translation and twin, the foreign atoms' places, and the number of each lead's atoms at its face (by whole formula units), which come from or go to its bulk. 4 of 4 independent searches ended within 0.01 J/m² of PET-MAD's lowest. r²SCAN relaxed 12 forms, and the lowest that kept both leads' crystals whole is given. The faces, their orientation and the repeat were chosen, and the foreign atoms were kept at the join and from forming a gas's molecules, so their loss wasn't tried.", "resistance": "Landauer transmission at zero bias between two semi-infinite perfect crystals, from plane-wave PAW DFT in our DFT code, in r²SCAN, PBEsol, LAK (the meta-GGA of Lebeda, Aschebrock and Kümmel) and PBEsol+SOC (with spin–orbit coupling), all on one structure. The junction's potential comes from a slab of 157 atoms, with about 15 Å or more of each crystal, k-points that span 38 Å or more, a Gaussian smearing of 0.1 eV and no search for lower electronic states. Each crystal's potential comes from a bulk run of its own. The plane waves fade out smoothly around 540 eV in r²SCAN, 510 eV in PBEsol, 570 eV in LAK and 510 eV in PBEsol+SOC. The conductance per area, G, is averaged over the electrons' energies at 300 K, with the atoms at rest, and is summed over 86 inequivalent k-points in r²SCAN, on a fixed mesh of 14×12. With G₁ and G₂ the perfect crystals' ballistic conductances, the specific resistance is 1/G − (1/G₁ + 1/G₂)/2, a formula that takes the arriving electrons' directions to be randomised. 1 fΩ m² is 10⁻¹⁵ Ω m².", "adhesion": "The work of separation is the least that was found for a cut at the join, with the foreign atoms free to take any place on either face, so a fast crack may need more. The leads' atoms only relax after each such move, though that can rebuild a face. None comes from or goes to the bulk on parting, so the faces keep any vacancies of the join. The potentials relaxed 687 partings, and r²SCAN their best 6. Those came from two independent searches, whose works agreed within 0.01 J/m². They tried other places for the foreign atoms only in cuts that ran among them or within about a plane of the nearest, though then from any depth, and only relaxed the other cuts. Each half keeps the stack's plane lattice, and was shaken and relaxed by r²SCAN, with no other search for reconstructions. The energies are single points with 30 k-points and 0.15 eV of smearing, extrapolated to none, each with a search for lower electronic states, which tries other magnetic orders in r²SCAN only. PBEsol and RPBE use r²SCAN's structures, scaled evenly to their own mean volume of the two leads."}, "checks_and_errors": {"resistance": "This method missed its lab check. On sharp joins of 27 pairs of elemental metals, the main method differed from the resistances measured in cold, mostly sputtered multilayers by a factor of 1.8 on average, with 16 too high, and several off by over threefold. A magnet counted by a quarter of the sum of its two spins' resistances. Without the 4 pairs that mix most in those samples the mean factor was 1.6. Where two pairs' measurements differ by over 75%, it ordered them rightly 83% of the time. Through a layer of h-BN it was many orders of magnitude under the one measurement, whose transferred sheet may not have been in clean contact. We found no usable measurement for a conducting liner, a residue or a compound's join. As a second code, SIESTA with TBtrans repeated 88 of our smaller junctions in PBEsol, on the same structures and by the same formula. Of those, 53 had a liner or residue, and 81 were drawn at random. It gave no result on 2 more. It hadn't finished 2 more. Our DFT code's whole resistance differed from SIESTA's by a median 1.9%, and by at most 17%.", "adhesion": "Works of adhesion missed our lab check, on 12 similar pairs, nearly all with Cu. Clean cells at 0 K differed from the measurements, most of which were made hot, by 99% of their size on average (10 too high).", "our_tests_of_these_stacks": "In 12 stacks, longer leads with refined k-points moved the resistance by under 4%, but by 9% through graphene. In eight, denser k-points moved the work by under 1%. The structure is far less sure. Nearly tied forms have differed twofold in resistance. In ten such joins a repeat of 1.6 to 2 times the area, with nearly the same amount, changed the resistance by a median 11% and by up to 33%. It changed the work by a median 11% and by up to 43%, except that the weakest join's doubled. Those changes include any misses of the searches. In 12 drawn at random, a search of twice the effort from another seed ended over 0.01 J/m² lower twice and higher twice, by up to 0.09 J/m² (about 4% of a typical work). ", "limits": "A join with foreign atoms is in the lowest form that was found with the conductors' faces free to rearrange, and not as a process would leave it. Leads of one conductor are aligned or twinned, so their clean join has no ordinary grain boundary and little or no resistance, whereas two conductors' has its own. The repeat is too small for wide islands. Semilocal functionals can make an oxide or a halide conduct too well."}, "layers_in_r²SCAN": {"lower W": {"crystal": "bcc", "surface_cells": 6, "principal_strains_in_the_plane_percent": [0.0, 0.0], "strain_along_the_normal_percent": 0.0}, "O": {"atoms": {"O": 2}, "atoms_per_nm2": 3.3, "range_of_their_heights_A": 0.0}, "upper W": {"crystal": "bcc", "surface_cells": 6, "principal_strains_in_the_plane_percent": [0.0, 0.0], "strain_along_the_normal_percent": 0.0, "least_angle_between_its_closest_rows_and_those_of_the_crystal_below_deg": 0}, "the_conductor's_atoms_at_the_join_beyond_two_perfect_faces": -1}, "resistance": {"by_method": {"r²SCAN": {"specific_resistance_fOhm_m2": 0.553, "conductance_per_fOhm_m2": 0.5946, "perfect_crystal's_ballistic_conductance_per_fOhm_m2": 0.886, "percent_of_channels_reflected": 32.9, "change_in_the_resistance_on_every_other_k_point_percent": 2.6}, "PBEsol": {"specific_resistance_fOhm_m2": 0.518, "conductance_per_fOhm_m2": 0.6405, "perfect_crystal's_ballistic_conductance_per_fOhm_m2": 0.958, "percent_of_channels_reflected": 33.2, "change_in_the_resistance_on_every_other_k_point_percent": 0.5}, "LAK": {"specific_resistance_fOhm_m2": 0.589, "conductance_per_fOhm_m2": 0.5323, "perfect_crystal's_ballistic_conductance_per_fOhm_m2": 0.775, "percent_of_channels_reflected": 31.4, "change_in_the_resistance_on_every_other_k_point_percent": 2.1}, "PBEsol+SOC": {"specific_resistance_fOhm_m2": 0.671, "conductance_per_fOhm_m2": 0.5286, "perfect_crystal's_ballistic_conductance_per_fOhm_m2": 0.819, "percent_of_channels_reflected": 35.5, "change_in_the_resistance_on_every_other_k_point_percent": 2.7}}, "range_across_methods_as_percent_of_their_mean": 26.4, "what_it_adds_to_a_via_of_10_by_10_nm_in_r²SCAN_ohm": 5.53}, "adhesion": {"the weakest cut": {"work_of_separation_J_m2": {"r²SCAN": 6.53, "PBEsol": 6.69, "RPBE": 5.52}, "O_atoms_on_each_half": {"lower": 2, "upper": 0}, "outer_layers_of_each_relaxed_half_ending_at_its_face": {"lower": "6 W / 6 W / 2 O", "upper": "6 W / 6 W / 5 W"}, "work_functions_of_the_parted_faces_in_r²SCAN_eV": {"lower half": 4.54, "upper half": 4.2}}}, "other_low_forms": [{"r²SCAN_energy_over_the_given_form_J_m2": 0.002, "r²SCAN_specific_resistance_fOhm_m2": 0.609}, {"r²SCAN_energy_over_the_given_form_J_m2": 0.029, "r²SCAN_specific_resistance_fOhm_m2": 0.46}], "with_copper_for_comparison": {"Cu(111) | about 3 O atoms per nm² | Cu(111)": {"specific_resistance_fOhm_m2": {"r²SCAN": 0.345, "PBEsol": 0.337, "LAK": 0.352}, "work_of_separation_J_m2": {"r²SCAN": 2.54, "PBEsol": 2.65, "RPBE": 1.66}}}, "bonds_and_charges_in_r²SCAN": {"O": {"its_atoms": {"O": {"atoms": 2, "mean_bader_charge_e": -1.23, "mean_hirshfeld_moment_muB": 0.0}}, "their_neighbours": {"O-O": {"shortest_A": 2.58}, "O-W": {"shortest_A": 2.04, "within_2.53_A": {"for_each_atom": 5.0, "mean_A": 2.18}}}, "the_leads'_atoms_that_it_touches_beyond_that_range": {"W": {"atoms": 10, "mean_bader_charge_e": 0.22, "mean_hirshfeld_moment_muB": 0.0}}}, "the leads' deeper relaxed planes": {"lower W": {"W": {"atoms": 18, "mean_bader_charge_e": 0.01, "mean_hirshfeld_moment_muB": -0.01}}, "upper W": {"W": {"atoms": 14, "mean_bader_charge_e": 0.01, "mean_hirshfeld_moment_muB": -0.01}}}, "net_bader_charge_e_per_nm2": {"O": -4.1}}, "notes": ["From the bottom up, the repeat's layers of atoms around the O are 6 W / 6 W / 5 W + 2 O / 6 W / 6 W, with 1.6, 1.6, 1.6 and 1.6 Å between their mean heights. The plane there that the fewest bonds between the leads' atoms cross has 85% as many as in the lower crystal, counting a bond as fading from 2.83 to 3.16 Å.", "r²SCAN found moments of up to 0.8 μB in the stack, 0.9 μB in the lower half and 0.8 μB in the upper half, counting the slab's far faces. The other methods' single points lost them, so those moments may be an artefact of r²SCAN."], "structure": {"about": "The relaxed slab. Its first 18 atoms and its next 18 are perfect crystal, which the lower and the upper lead continue.", "cell_A": [[7.0861, 0.0, 0.0], [2.8344, 8.5033, 0.0], [0.0, 0.0, 34.0]], "atoms_A": [["W", 3.543, 3.543, 9.669], ["W", 6.377, 4.96, 9.669], ["W", 2.126, 6.377, 9.669], ["W", 4.96, 7.795, 9.669], ["W", 4.96, 0.709, 9.669], ["W", 0.709, 2.126, 9.669], ["W", 1.417, 4.252, 8.084], ["W", 4.252, 5.669, 8.084], ["W", 7.086, 7.086, 8.084], ["W", 0.0, 0.0, 8.084], ["W", 2.834, 1.417, 8.084], ["W", 5.669, 2.834, 8.084], ["W", 6.377, 4.96, 6.5], ["W", 2.126, 6.377, 6.5], ["W", 4.96, 7.795, 6.5], ["W", 4.96, 0.709, 6.5], ["W", 0.709, 2.126, 6.5], ["W", 3.543, 3.543, 6.5], ["W", 5.668, 2.833, 23.876], ["W", 2.834, 1.415, 23.876], ["W", -0.001, -0.002, 23.876], ["W", 7.085, 7.084, 23.876], ["W", 4.251, 5.667, 23.876], ["W", 1.417, 4.25, 23.876], ["W", 3.542, 3.541, 25.461], ["W", 0.708, 2.124, 25.461], ["W", 4.96, 0.707, 25.461], ["W", 4.96, 7.793, 25.461], ["W", 2.125, 6.376, 25.461], ["W", 6.377, 4.958, 25.461], ["W", 1.417, 4.25, 27.045], ["W", 5.668, 2.833, 27.045], ["W", 2.834, 1.415, 27.045], ["W", -0.001, -0.002, 27.045], ["W", 7.085, 7.084, 27.045], ["W", 4.251, 5.667, 27.045], ["W", 5.025, 0.703, 15.998], ["W", 3.542, 3.546, 15.97], ["W", 6.378, 4.955, 15.97], ["W", 2.146, 6.416, 16.008], ["W", 4.895, 7.798, 15.998], ["W", 2.845, 1.413, 14.421], ["W", 5.68, 2.823, 14.413], ["W", 1.417, 4.251, 14.421], ["W", 4.24, 5.679, 14.413], ["W", 7.075, 7.089, 14.421], ["W", 0.0, -0.001, 14.355], ["W", 0.71, 2.13, 12.825], ["W", 3.542, 3.54, 12.825], ["W", 6.379, 4.962, 12.825], ["W", 2.124, 6.373, 12.825], ["W", 4.966, 7.796, 12.825], ["W", 4.954, 0.707, 12.825], ["W", 5.669, 2.837, 11.251], ["W", 1.417, 4.251, 11.252], ["W", 4.252, 5.666, 11.251], ["W", 7.086, 7.083, 11.25], ["W", 0.0, 0.0, 11.248], ["W", 2.834, 1.42, 11.25], ["W", 7.774, 2.086, 16.008], ["W", 6.933, 7.029, 17.569], ["W", 4.243, 5.617, 17.568], ["W", 1.417, 4.251, 17.568], ["W", 5.677, 2.885, 17.568], ["W", 2.987, 1.472, 17.569], ["W", 5.023, 0.703, 19.122], ["W", 4.897, 7.798, 19.122], ["W", 2.146, 6.416, 19.111], ["W", 6.378, 4.956, 19.151], ["W", 3.541, 3.545, 19.151], ["W", 7.773, 2.085, 19.111], ["W", 2.844, 1.414, 20.711], ["W", 0.0, -0.001, 20.773], ["W", 7.075, 7.087, 20.711], ["W", 4.238, 5.68, 20.72], ["W", 1.417, 4.25, 20.712], ["W", 5.681, 2.821, 20.72], ["W", 0.711, 2.129, 22.3], ["W", 4.955, 0.707, 22.299], ["W", 4.965, 7.793, 22.299], ["W", 2.123, 6.371, 22.3], ["W", 6.377, 4.96, 22.297], ["W", 3.542, 3.54, 22.297], ["O", 8.771, 7.919, 17.566], ["O", 1.149, 0.582, 17.566]]}, "run_times": ["r²SCAN relaxation of a bulk crystal, in our DFT code (1 atoms): 17 s on 16 vCPUs (Intel Xeon).", "r²SCAN relaxation of the bulk crystals on their common plane lattice, in our DFT code (1 atoms): 13 s on 16 vCPUs (Intel Xeon 6975P-C).", "search for the stack's forms with the learned potentials PET-MAD-XS and PET-MAD, 4 runs (85 atoms): 1,088 to 1,506 s each on 16 vCPUs (AMD EPYC, Intel Xeon).", "r²SCAN relaxation of the stack, in our DFT code, 12 runs (84 to 86 atoms): 399 to 1,041 s each on 16 vCPUs (AMD EPYC, AMD EPYC 9755, Intel Xeon, Intel Xeon 6975P-C).", "r²SCAN single point of a strained bulk crystal, in our DFT code (1 atoms): 24 s on 16 vCPUs (Intel Xeon).", "r²SCAN single point, in our DFT code, 5 runs (41 to 85 atoms): 2,447 to 35,267 s each on 16 vCPUs (AMD EPYC, Intel Xeon, Intel Xeon 6975P-C).", "search for the weakest cut with the learned potentials PET-MAD-XS and PET-MAD, 2 runs (85 atoms): 161 to 210 s each on 16 vCPUs (AMD EPYC).", "r²SCAN relaxation of one of the parted halves, in our DFT code, 12 runs (37 to 48 atoms): 108 to 379 s each on 16 vCPUs (AMD EPYC, AMD EPYC 9755, Intel Xeon, Intel Xeon 6975P-C, Intel Xeon Platinum 8259CL, Intel Xeon Platinum 8488C).", "PBEsol relaxation of a bulk crystal, in our DFT code (1 atoms): 8 s on 16 vCPUs (AMD EPYC).", "PBEsol single point, in our DFT code, 2 runs (41 to 44 atoms): 243 to 260 s each on 16 vCPUs (AMD EPYC, Intel Xeon 6975P-C).", "RPBE relaxation of a bulk crystal, in our DFT code (1 atoms): 27 s on 16 vCPUs (Intel Xeon).", "RPBE single point, in our DFT code, 2 runs (41 to 44 atoms): 305 to 456 s each on 16 vCPUs (AMD EPYC, Intel Xeon).", "PBEsol single point, in our DFT code (85 atoms): 20 s on one H100.", "RPBE single point, in our DFT code (85 atoms): 25 s on one H100.", "r²SCAN transmission in our DFT code, 3 runs (157 atoms): 76 to 79 s each on one H100.", "PBEsol transmission in our DFT code (157 atoms): 80 s on one H100.", "LAK transmission in our DFT code (157 atoms): 83 s on one H100.", "PBEsol+SOC transmission in our DFT code (157 atoms): 375 s on one H100."]}